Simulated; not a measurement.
{"formula": "K2In2As3", "space_group": "P2_1/c", "property": "orbital make-up of the electronic states", "method": {"name": "r²SCAN+rVV10, with Löwdin's projections of the states", "program": "our DFT code", "known_error": "In our tests on 61 crystals, our DFT code and VASP agreed within 0.05 eV on a centre and 1 point on a share nine times in ten, but another choice of orbitals often changes a share by 10 to 60% of itself, and typically moves a centre by 0.1 eV, or by 0.3 for an early metal's d and 0.7 for a metal's p."}, "notes": ["Our DFT code projects the states on free atoms' orbitals, made orthogonal by Löwdin's method, and our own script averages over energy, so counts and shares are approximate.", "A shell's centre is the mean energy of the middle 80% of its filled states, over all its element's atoms, and its marks are the means around their 10% and 90% points. Its count includes its share of the bonds, so a formally empty shell has one too.", "Energies are from the valence-band top, and states are counted down to −17 eV. A shell may have gaps between its marks, so its centre is a mean and needn't be a level. Weight in a distant band can pull a mark far out, and the centre too.", "The shares of the highest filled and the lowest empty state are means over any states that are degenerate with them. Those within 0.3 eV can differ, since a flatter band nearby can outweigh that state.", "The rest of the states lies in shells that aren't named, such as most elements' outer s, or in no orbital, as between the atoms. Most metals' empty p shells aren't projected on, so their neighbours' counts and shares take in part of that weight.", "These states are calculated without spin–orbit coupling, which would split In 5p.", "The remaining notes are on the crystal's structure and ground state.", "The gap in r²SCAN+rVV10 is typically 20 to 30% too narrow, by our tests."], "values": {"filled_shells": {"K 3p": {"electrons_per_atom": 6.0, "centre_eV": -14.36, "lower_mark_eV": -14.7, "upper_mark_eV": -14.1}, "In 5s": {"electrons_per_atom": 1.1, "centre_eV": -5.36, "lower_mark_eV": -10.5, "upper_mark_eV": -2.9}, "In 5p": {"electrons_per_atom": 1.8, "centre_eV": null, "lower_mark_eV": null, "upper_mark_eV": -0.7}, "As 4s": {"electrons_per_atom": 1.6, "centre_eV": -9.83, "lower_mark_eV": -11.9, "upper_mark_eV": -5.7}, "As 4p": {"electrons_per_atom": 3.9, "centre_eV": -1.82, "lower_mark_eV": -4.8, "upper_mark_eV": -0.4}}, "shares_within_0.3_eV_of_the_valence_band_top_percent": {"As 4p": 85, "In 5p": 10, "As 4s": 1, "In 5s": 1, "the rest": 4}, "shares_within_0.3_eV_of_the_conduction_band_bottom_percent": {"As 4p": 25, "As 4s": 23, "In 5s": 13, "In 5p": 5, "the rest": 34}, "shares_of_the_highest_filled_state_percent": {"As 4p": 85, "In 5p": 12, "the rest": 2}, "shares_of_the_lowest_empty_state_percent": {"As 4s": 27, "As 4p": 17, "In 5s": 14, "In 5p": 3, "the rest": 39}}, "structure": {"cell": {"a": 14.395, "b": 7.121, "c": 15.781, "beta": 90.41}, "sites": [["K", "4e", 0.0621, 0.0807, 0.0906], ["K", "4e", 0.1565, 0.5621, 0.0233], ["K", "4e", 0.3579, 0.0402, 0.0084], ["K", "4e", 0.417, 0.5477, 0.1074], ["In", "4e", 0.0897, 0.7485, 0.2584], ["In", "4e", 0.1825, 0.2302, 0.3328], ["In", "4e", 0.3162, 0.7467, 0.3245], ["In", "4e", 0.4082, 0.2156, 0.27], ["As", "4e", 0.0216, 0.0446, 0.343], ["As", "4e", 0.1663, 0.5713, 0.3932], ["As", "4e", 0.2463, 0.6447, 0.672], ["As", "4e", 0.2512, 0.2048, 0.1767], ["As", "4e", 0.3375, 0.0609, 0.41], ["As", "4e", 0.4711, 0.5424, 0.3294]], "relaxed_in": "r²SCAN+rVV10", "starting_structure": "a measured one from the Crystallography Open Database"}, "ground_state": {"method": "r²SCAN+rVV10", "program": "our DFT code", "energy_above_hull_meV_per_atom": 0, "magnetic_order": "none"}, "notes_on_the_results": {"notes": ["Part of In 5p lies far down, among the s bands, which pull its lower mark down to −10.4 eV, and can pull its centre too, which comes out at −3.91 eV, so neither is given as a value.", "The highest energy at which K 3p holds most of the states is −14.04 eV, and the next band begins 2.20 eV above that."]}, "run_times": {"this_property": ["Our DFT code, r²SCAN+rVV10 single point with density of states (56 atoms, 36 k-points, 128-point k-mesh for the density of states): 17 min on 16 vCPUs (Intel Xeon)."]}}